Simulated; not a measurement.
{"formula": "Ti4Nb4Ir", "space_group": "I4/mmm", "property": "relaxed structure and formation energy", "method": {"name": "r²SCAN", "program": "dft", "known_error": "On alloys and other crystals with few anions or none in our tests, it missed measured formation enthalpies by 0.05 eV per atom and volumes by 1.5% on average. Its competing phases and elements may have used any of our builds. Put on one zero, their energies agreed within 0.13 meV per atom in nine of ten, but about one magnetic run in fifty ended in another state."}, "notes": ["A learned potential took the relaxation's first steps, and DFT finished it. No distortion of lower symmetry was looked for, except any that an order of spins or orbitals brings, so the crystal may be unstable against one.", "The values with spin–orbit coupling rest on a further run, with no atom moved. All the others leave it out.", "The hull is built from a list of measured and predicted phases of these elements, in the same method. Most of those were relaxed by a learned potential and then loosely by DFT, which in a few left the potential's cell as it was.", "In our tests the cohesive energies of 22 transition metals missed by 0.4 eV per atom on average, and a compound carries its elements' errors in proportion.", "The states at the Fermi level are averaged over about 0.1 eV.", "The formation energy is relative to ω-Ti (lower in r²SCAN than its usual form), bcc Nb and fcc Ir.", "Our list of phases has no other structure of this formula, so none was compared."], "structure": {"cell": {"a": 9.758, "c": 3.184}, "sites": [["Ti", "8h", 0.3414, 0.3414, 0], ["Nb", "8i", 0.3341, 0, 0], ["Ir", "2a", 0, 0, 0]], "relaxed_in": "r²SCAN", "before_relaxation": {"source": "a calculated one from the Alexandria database", "space_group": "I4/mmm", "cell": {"a": 9.725, "c": 3.235}, "sites": [["Ti", "8h", 0.3417, 0.3417, 0], ["Nb", "8i", 0.3328, 0, 0], ["Ir", "2a", 0, 0, 0]]}}, "values": {"formation_energy_eV_per_atom": -0.232, "energy_above_hull_meV_per_atom": 41, "cohesive_energy_eV_per_atom": 5.96, "band_gap_eV": 0.0, "states_at_fermi_level_per_eV_per_atom": 1.39, "unenhanced_sommerfeld_coefficient_mJ_per_K2_per_mol_of_atoms": 3.29, "density_g_per_cm3": 8.27, "volume_Å3_per_atom": 16.85, "magnetic_order": "none", "formation_energy_with_spin_orbit_eV_per_atom": -0.232, "band_gap_with_spin_orbit_eV": 0.0, "states_at_fermi_level_with_spin_orbit_per_eV_per_atom": 1.37, "dimensions_of_bonding": 3, "is_polar": false, "nearest_neighbours_Å": {"Ti–Ir": 2.71, "Nb–Nb": 2.79}, "neighbours": {"Ti": "2 Ir at 2.71 Å, 6 Nb (4 at 2.80 and 2 at 3.33 Å) and 6 Ti (2 at 2.98, 2 at 3.10 and 2 at 3.18 Å)", "Nb": "7 Nb (4 at 2.79, 2 at 3.18 and 1 at 3.24 Å), 6 Ti (4 at 2.80 and 2 at 3.33 Å) and 1 Ir at 3.26 Å", "Ir": "8 Ti at 2.71 Å, 2 Ir at 3.18 Å and 4 Nb at 3.26 Å"}, "lowest_mixture_of_other_formulas": [{"formula": "Ti3Ir", "space_group": "Pm-3n", "share_of_atoms": 0.444, "formation_energy_eV_per_atom": -0.614, "structure_is_from": "the Materials Project"}, {"formula": "Nb", "share_of_atoms": 0.444}, {"formula": "Ti", "share_of_atoms": 0.111}], "energy_above_that_mixture_meV_per_atom": 41}, "notes_on_the_results": {"notes": ["No lower state came from starting with parallel or opposed spins."]}, "run_times": {"relaxation_and_ground_state": ["The learned potential PET-MAD, first guess at the structure, which DFT may not use (9 atoms): 10 s on 4 vCPUs (AMD EPYC).", "r²SCAN single point, 12 runs (9 atoms): from 13 s (375 k-points, light settings) to 42 s (375 k-points, spin-polarised, light settings) on 4 vCPUs (AMD EPYC), summing to 4.3 min.", "r²SCAN single point, 6 runs (spin-polarised, light settings): from 10 s to 27 s (both of those: 18 atoms, 160 k-points) on 16 vCPUs (AMD EPYC), summing to 1.7 min.", "r²SCAN relaxation (9 atoms, 375 k-points, 5 steps): 11 s on 16 vCPUs (AMD EPYC).", "r²SCAN single point with band energies (9 atoms, 375 k-points, bands at 159 k-points): 9 s on 16 vCPUs (AMD EPYC).", "r²SCAN single point with density of states (9 atoms, 135 k-points, 1,080-point k-mesh for the density of states): 20 s on 4 vCPUs (AMD EPYC).", "r²SCAN+SOC single point with density of states (9 atoms, 135 k-points, 1,080-point k-mesh for the density of states): 19 s on 16 vCPUs (AMD EPYC).", "Together these used 57 vCPU-minutes."]}}